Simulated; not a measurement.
{"formula": "HgCdSe2", "space_group": "R3m", "property": "shifts of the vibrations at Γ with pressure", "method": {"name": "harmonic modes at Γ, from force constants by displacements in r²SCAN+rVV10, in cells with 2% less and more volume, with the shape and atoms relaxed", "program": "The DFT code, with our own scripts for the modes and their slopes", "known_error": "In our only test on a metal, Sb, the slope was nearly twice the measured one, while in 14 insulators without moments, half of 62 measured slopes, all under 10 cm⁻¹ per GPa, were met within 0.4."}, "notes": ["A Grüneisen parameter is −d ln ν/d ln V, and a slope is that times the frequency over the bulk modulus, both at zero pressure and 0 K.", "Under 50 cm⁻¹ neither a Grüneisen parameter nor a slope counts as a value, since a small error in the forces can change them much.", "In our tests, two codes' Grüneisen parameters differed by up to 0.15 for lines above 170 cm⁻¹, and mostly by up to 0.4 for those from 90 to 150, and none under 90 was compared. For a line near 90 cm⁻¹ that pressure softens fast, they were −5.9 and −4.4.", "In our tests on 20 non-magnetic metals in r²SCAN, 1.5 times the k-points along each axis changed the highest line's Grüneisen parameter by 3% or less in 18, and by 10 and 14% in the other two.", "The k-points can move a metal's low modes far: in our tests a denser mesh raised one by half in one metal, and made a large imaginary one real in another.", "The values leave out spin–orbit coupling."], "caution": "Some of these results are doubtful; see the notes after them.", "structure": {"cell": {"a": 4.334, "c": 21.164}, "sites": [["Hg", "3a", 0, 0, 0], ["Cd", "3a", 0, 0, 0.4992], ["Se", "3a", 0, 0, 0.1258], ["Se", "3a", 0, 0, 0.6243]], "relaxed_in": "r²SCAN+rVV10", "starting_structure": "a calculated one from the Alexandria database"}, "values": {"highest_mode_slope_cm-1_per_GPa": 5.7, "highest_mode_gruneisen_parameter": 1.66, "least_gruneisen_parameter_of_modes_from_50_cm-1": 0.9, "modes": [{"frequency_cm-1": 22, "symmetry": "E", "allowed_in": "Raman and infrared", "gruneisen_parameter": null, "slope_cm-1_per_GPa": null, "kinetic_energy_and_motion": "Cd 37%, Hg 35%, Se 28%"}, {"frequency_cm-1": 99, "symmetry": "A1", "allowed_in": "Raman and infrared", "gruneisen_parameter": 0.9, "slope_cm-1_per_GPa": 1.7, "kinetic_energy_and_motion": "Hg 51%, Cd 32%, Se 18%"}, {"frequency_cm-1": 135, "symmetry": "E", "allowed_in": "Raman and infrared", "gruneisen_parameter": 2.2, "slope_cm-1_per_GPa": 5.5, "kinetic_energy_and_motion": "Se 75%, Hg 22%; stretches Hg–Se"}, {"frequency_cm-1": 148, "symmetry": "A1", "allowed_in": "Raman and infrared", "gruneisen_parameter": 1.8, "slope_cm-1_per_GPa": 5.0, "kinetic_energy_and_motion": "Se 61%, Cd 34%; stretches Cd–Se and Hg–Se"}, {"frequency_cm-1": 173, "symmetry": "E", "allowed_in": "Raman and infrared", "gruneisen_parameter": 1.92, "slope_cm-1_per_GPa": 6.2, "kinetic_energy_and_motion": "Se 64%, Cd 36%; stretches Cd–Se"}, {"frequency_cm-1": 185, "symmetry": "A1", "allowed_in": "Raman and infrared", "gruneisen_parameter": 1.66, "slope_cm-1_per_GPa": 5.7, "kinetic_energy_and_motion": "Se 88%; stretches Cd–Se and Hg–Se"}], "bulk_modulus_GPa": 54, "percent_change_of_axes_for_1_percent_of_volume": {"a": 0.33, "c": 0.34}}, "ground_state": {"method": "r²SCAN+rVV10", "program": "dft", "energy_above_hull_meV_per_atom": 16, "magnetic_order": "none"}, "notes_on_the_results": {"notes": ["If it's really a metal, free electrons largely hide the infrared lines.", "A separate calculation of its harmonic spectrum, by frozen waves, found no imaginary mode at its own wavevectors.", "The remaining notes are on the crystal's structure and ground state.", "The ground state's bands, in r²SCAN+rVV10, touch or overlap only slightly, and that functional can close a real gap."]}, "run_times": {"this_property": ["r²SCAN+rVV10 relaxation in a fixed cell, 5 runs (4 atoms, 2,048 k-points): from 14 s (1 step) to 22 s (2 steps) on 16 vCPUs, summing to 90 s.", "r²SCAN+rVV10 finite-difference Γ-point phonons with their ground state, 3 runs (4 atoms, 2,048 k-points): 3.4 to 4.2 min each on 16 vCPUs, summing to 11 min.", "Together these used 3.4 vCPU-hours."]}}